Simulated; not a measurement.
{"formula": "SrGeO3", "space_group": "Pm-3m", "property": "Seebeck coefficient against doping and temperature", "of": {"carriers": "electrons"}, "method": {"name": "Boltzmann equation at a constant relaxation time, on r²SCAN's bands with spin–orbit coupling", "program": "The DFT code and BoltzTraP2 26.3.1", "known_error": "In our tests on 18 doped crystals with gaps under 1 eV in r²SCAN, it missed 76 measured coefficients by 24 μV/K in the median, and nine in ten by under 100."}, "notes": ["BoltzTraP2 interpolated the bands from 97 k-points that symmetry leaves distinct, and misses further points near the edges by about 1 meV.", "Each mass is that of one parabolic band with as many electrons and the same conductivity or Seebeck coefficient. Those are of the electrons alone, and count the undoped crystal's own among them.", "While one sign of carrier conducts, the coefficient depends on how the relaxation time changes with energy, and not on its length. The second set of values has scattering in proportion to the density of states, which in doped crystals missed measurements by more, nearly always falling short, and sometimes had the wrong sign.", "The highest power factor is sought among the dopings of 10¹⁷ to 10²¹ per cm³ that give the coefficient the carriers' own sign, and leave the Fermi level within 0.5 eV of the gap.", "Doping only moves the Fermi level in the static crystal's bands, which is crude at 10²¹ per cm³. Phonon drag and polarons are left out, and whether the crystal can be so doped or so heated isn't calculated.", "The remaining notes are on the crystal's structure and ground state.", "The measured crystal that matches it was made under high pressure, and may be only metastable at normal pressure.", "A real form can lie above another if it is made at high pressure or temperature. DFT can also misrank two forms, as r²SCAN puts rutile above anatase, and hcp Co above bcc."], "caution": "Some of these results are doubtful; see the notes after them.", "structure": {"cell": {"a": 3.803}, "sites": [["Sr", "1a", 0, 0, 0], ["Ge", "1b", 0.5, 0.5, 0.5], ["O", "3c", 0, 0.5, 0.5]], "relaxed_in": "r²SCAN", "starting_structure": "a measured one from the Crystallography Open Database"}, "values": {"net_doping_per_cm3": [1e+18, 1e+19, 1e+20, 1e+21], "seebeck_coefficient_microvolt_per_K": {"300 K": [-277, -109, -28, null], "600 K": [-367, -181, -56, null], "900 K": [-406, -231, -83, null]}, "seebeck_coefficient_with_scattering_by_density_of_states_microvolt_per_K": {"300 K": [-228, -74, -13, null], "600 K": [-315, -135, -28, null], "900 K": [-362, -179, -45, null]}, "conductivity_over_relaxation_time_1e18_per_ohm_m_s": {"300 K": [0.15, 1.4, 12, null], "600 K": [0.14, 1.4, 12, null], "900 K": [0.15, 1.3, 12, null]}, "undoped_seebeck_coefficient_microvolt_per_K": {"600 K": -598, "900 K": -385}, "undoped_seebeck_coefficient_with_scattering_by_density_of_states_microvolt_per_K": {"600 K": -742, "900 K": -477}, "undoped_conductivity_over_relaxation_time_1e18_per_ohm_m_s": {"600 K": 0.0011, "900 K": 0.041}, "undoped_carriers_of_each_sign_per_cm3": {"600 K": 6700000000000000.0, "900 K": 2.7e+17}, "fermi_level_above_the_conduction_band_bottom_eV": {"300 K": [-0.01, 0.08, 0.38, null], "600 K": [-0.09, 0.06, 0.37, null], "900 K": [-0.18, 0.01, 0.36, null]}, "conductivity_mass_in_electron_masses": {"300 K": [0.19, 0.2, 0.24, null], "600 K": [0.2, 0.2, 0.24, null], "900 K": [0.21, 0.21, 0.24, null]}, "seebeck_mass_in_electron_masses": {"300 K": [0.18, 0.19, 0.2, null], "600 K": [0.19, 0.19, 0.21, null], "900 K": [0.19, 0.19, 0.21, null]}, "highest_power_factor_over_relaxation_time_1e10_W_per_m_K2_s": {"300 K": 1.7, "600 K": 4.8, "900 K": 8.8}, "doping_at_that_power_factor_per_cm3": {"300 K": 7e+18, "600 K": 2e+19, "900 K": 4e+19}, "seebeck_coefficient_at_that_power_factor_microvolt_per_K": {"300 K": -135, "600 K": -134, "900 K": -132}, "gap_of_these_bands_eV": 0.95}, "ground_state": {"method": "r²SCAN", "program": "dft", "energy_above_hull_meV_per_atom": 84, "magnetic_order": "none"}, "notes_on_the_results": {"notes": ["The undoped crystal's own electrons and holes change the coefficient by 10 μV/K or more up to 10¹⁸ per cm³ at 900 K, and the second set's often at heavier doping and lower temperature too. Those values hang on the gap, and on giving electrons and holes the same relaxation time. r²SCAN usually makes a gap too narrow. HSE06 gives these bands a gap of 2.01 eV.", "The bands have a gap of 0.95 eV, against a gap of 0.95 eV without spin–orbit coupling.", "Within 0.3 eV of their bottom, the conduction bands have minima at Γ (one valley).", "The undoped values hang on the gap, and the coefficient above all on the assumption that electrons and holes have the same relaxation time. At 600 K they hold only for a perfect crystal, since a real one's defects can outnumber so few carriers. At 600 K the coefficient can be tens of μV/K off, since the sums count no state over 18 kT from the Fermi level. At 300 K the gap is too wide for the sums to give them.", "A null Seebeck coefficient at one doping is where the Fermi level would lie over 0.5 eV beyond the gap, which wasn't calculated.", "The remaining notes are on the crystal's structure and ground state.", "The crystal lies 84 meV per atom above another structure of this formula, a measured one (COD 1530475) in space group P-1.", "At its size, the gap in r²SCAN is typically 20 to 40% too narrow, by our tests, and can be under half the real one."]}, "run_times": {"this_property": ["r²SCAN+SOC single point with band energies, 4 runs (5 atoms, 500 k-points): from 8 s (bands at 2 k-points) to 13 s (bands at 83 k-points) on 4 vCPUs (AMD EPYC), summing to 42 s.", "BoltzTraP2, band interpolation and Boltzmann transport (5 atoms, 4 bands, 97 irreducible k-points): 15 s on 4 vCPUs (AMD EPYC).", "BoltzTraP2, band interpolation and search for valleys (5 atoms, 4 bands, 97 irreducible k-points): 15 s on 4 vCPUs (AMD EPYC).", "Together these used 4.8 vCPU-minutes."]}}